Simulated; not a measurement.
{"formula": "CsRb2Sb2Cl9", "space_group": "P-3m1", "property": "orbital make-up of the electronic states", "method": {"name": "r²SCAN+rVV10, with Löwdin's projections of the states", "program": "our DFT code", "known_error": "In our tests on 61 crystals, our DFT code and VASP agreed within 0.05 eV on a centre and 1 point on a share nine times in ten, but another choice of orbitals often changes a share by 10 to 60% of itself, and typically moves a centre by 0.1 eV, or by 0.3 for an early metal's d and 0.7 for a metal's p."}, "notes": ["Our DFT code projects the states on free atoms' orbitals, made orthogonal by Löwdin's method, and our own script averages over energy, so counts and shares are approximate.", "A shell's centre is the mean energy of the middle 80% of its filled states, over all its element's atoms, and its marks are the means around their 10% and 90% points. Its count includes its share of the bonds, so a formally empty shell has one too.", "Energies are from the valence-band top, and states are counted down to −17 eV. A shell may have gaps between its marks, so its centre is a mean and needn't be a level. Weight in a distant band can pull a mark far out, and the centre too.", "The shares of the highest filled and the lowest empty state are means over any states that are degenerate with them. Those within 0.3 eV can differ, since a flatter band nearby can outweigh that state.", "The rest of the states lies in shells that aren't named, such as most elements' outer s, or in no orbital, as between the atoms. Most metals' empty p shells aren't projected on, so their neighbours' counts and shares take in part of that weight.", "The empty d shell of Cs isn't projected on, so the other atoms' shares take in part of that weight.", "These states are calculated without spin–orbit coupling, which would split Cs 5p, Rb 4p and Sb 5p.", "The remaining notes are on the crystal's structure and ground state.", "The gap of a halide in r²SCAN+rVV10 is typically 25 to 35% too narrow, by our tests.", "With spin–orbit coupling a gap in r²SCAN+rVV10 is usually too narrow, so it needn't be nearer the real one than the gap without."], "values": {"filled_shells": {"Cs 5p": {"electrons_per_atom": 6.0, "centre_eV": -7.91, "lower_mark_eV": -8.0, "upper_mark_eV": -7.9}, "Rb 4p": {"electrons_per_atom": 6.0, "centre_eV": -10.67, "lower_mark_eV": -10.7, "upper_mark_eV": -10.6}, "Sb 5s": {"electrons_per_atom": 1.9, "centre_eV": -7.82, "lower_mark_eV": -13.5, "upper_mark_eV": -0.7}, "Sb 5p": {"electrons_per_atom": 2.0, "centre_eV": null, "lower_mark_eV": null, "upper_mark_eV": -3.3}, "Cl 3p": {"electrons_per_atom": 5.5, "centre_eV": -3.12, "lower_mark_eV": -5.0, "upper_mark_eV": -2.1}}, "shares_within_0.3_eV_of_the_valence_band_top_percent": {"Cl 3p": 68, "Sb 5s": 29, "Sb 5p": 2, "the rest": 2}, "shares_within_0.3_eV_of_the_conduction_band_bottom_percent": {"Sb 5p": 66, "Cl 3p": 22, "Sb 5s": 1, "the rest": 12}, "shares_of_the_highest_filled_state_percent": {"Cl 3p": 69, "Sb 5s": 30, "the rest": 1}, "shares_of_the_lowest_empty_state_percent": {"Sb 5p": 68, "Cl 3p": 20, "the rest": 12}}, "structure": {"cell": {"a": 7.435, "c": 9.109}, "sites": [["Cs", "1a", 0, 0, 0], ["Rb", "2d", "1/3", "2/3", 0.3341], ["Sb", "2d", "1/3", "2/3", 0.8064], ["Cl", "3e", 0.5, 0, 0], ["Cl", "6i", 0.1707, 0.8293, 0.6557]], "relaxed_in": "r²SCAN+rVV10", "starting_structure": "a calculated one, made by putting other elements into a structure from the Materials Project or the Crystallography Open Database and relaxing it with the learned potential PET-OMat"}, "ground_state": {"method": "r²SCAN+rVV10", "program": "our DFT code", "energy_above_hull_meV_per_atom": 7, "magnetic_order": "none"}, "notes_on_the_results": {"notes": ["Part of Sb 5p lies far down, among the s bands, which pull its lower mark down to −15.5 eV, and can pull its centre too, which comes out at −6.29 eV, so neither is given as a value.", "The highest energy at which Cs 5p holds most of the states is −7.84 eV, and the next band begins 2.25 eV above that. The highest energy at which Rb 4p holds most of the states is −10.64 eV, and the next band begins 0.80 eV above that."]}, "run_times": {"this_property": ["Our DFT code, r²SCAN+rVV10 single point with density of states (14 atoms, 48 k-points, 486-point k-mesh for the density of states): 15 s on 16 vCPUs (AMD EPYC)."]}}